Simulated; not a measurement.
{"formula": "Ag3In2Sn", "space_group": "Cmcm", "property": "Bader charges", "method": {"name": "r²SCAN, with Bader's analysis of the density", "program": "our DFT code", "known_error": "In our tests on over 100 crystals, our DFT code's and VASP's mean charges of an element differed by 0.01 e in the median, and by about 0.3 e at most, in perchlorates, where our DFT code's match a calculation with all the electrons."}, "notes": ["A Bader charge is not an oxidation state: in a salt it's usually smaller, and in an alloy it also counts how the atoms share the space.", "Our own script averages the atoms' charges, and gives any maximum of the density on a bond between two like atoms of a non-metal or metalloid to those atoms.", "Electrons between the atoms, as in an electride, count as an atom's unless the density has a maximum there.", "The values leave out spin–orbit coupling.", "The remaining notes are on the crystal's structure and ground state.", "r²SCAN puts grey tin, the reference for Sn, about 0.1 eV per atom too far below white tin, the metal (against the real difference in Mehl et al., arXiv:2010.07168). So a metal's formation energy can be about 0.1 eV too high for each Sn atom, as our fit to measured intermetallics also finds, with a wide scatter. That changes its energy above the hull only where elemental Sn is a competing phase."], "structure": {"cell": {"a": 10.792, "b": 8.643, "c": 5.646}, "sites": [["Ag", "4a", 0, 0, 0], ["Ag", "8e", 0.3303, 0, 0], ["In", "8g", 0.1658, 0.2121, 0.25], ["Sn", "4c", 0, 0.7083, 0.25]], "relaxed_in": "r²SCAN", "starting_structure": "a calculated one from the Alexandria database"}, "values": {"mean_charges_e": {"Ag": -0.3, "In": 0.35, "Sn": 0.2}, "mean_basin_volumes_Å3": {"Ag": 21.0, "In": 22.0, "Sn": 24.5}}, "ground_state": {"method": "r²SCAN", "program": "our DFT code", "energy_above_hull_meV_per_atom": 69, "magnetic_order": "none"}, "run_times": {"this_property": ["Our DFT code, r²SCAN single point with Bader charges (12 atoms, 360 k-points): 22 s on 16 vCPUs (Intel Xeon)."]}}